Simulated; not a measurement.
{"formula": "Ti3N2", "space_group": "P-3m1", "property": "orbital make-up of the electronic states", "method": {"name": "r²SCAN, with Löwdin's projections of the states", "program": "our DFT code", "known_error": "In our tests on 61 crystals, our DFT code and VASP agreed within 0.05 eV on a centre and 1 point on a share nine times in ten, but another choice of orbitals often changes a share by 10 to 60% of itself, and typically moves a centre by 0.1 eV, or by 0.3 for an early metal's d and 0.7 for a metal's p."}, "notes": ["Our DFT code projects the states on free atoms' orbitals, made orthogonal by Löwdin's method, and our own script averages over energy, so counts and shares are approximate.", "A shell's centre is the mean energy of the middle 80% of its filled states, over all its element's atoms, and its marks are the means around their 10% and 90% points. Its count includes its share of the bonds, so a formally empty shell has one too.", "What a shell has below the lowest energy that is counted, as in the 2s bands of N, O and F, is left out, so its count can be short.", "Energies are from the Fermi level, and states are counted down to −12 eV. A shell may have gaps between its marks, so its centre is a mean and needn't be a level. Weight in a distant band can pull a mark far out, and the centre too.", "Densities of states are of both spins, and are converged to about 5%, except beside narrow peaks and in dips. Those at the Fermi level are averaged over about 0.1 eV, so beside a steep edge they take in its tail.", "The rest of the states lies in shells that aren't named, such as most elements' outer s, or in no orbital, as between the atoms. Most metals' empty p shells aren't projected on, so their neighbours' counts and shares take in part of that weight."], "caution": "The crystal's structure or ground state is in some doubt; see the notes after the results.", "values": {"filled_shells": {"Ti 3d": {"electrons_per_atom": 2.6, "centre_eV": -2.74, "lower_mark_eV": -6.2, "upper_mark_eV": -0.3}, "N 2p": {"electrons_per_atom": 4.2, "centre_eV": -5.61, "lower_mark_eV": -7.0, "upper_mark_eV": -4.4}}, "states_at_the_fermi_level_per_eV_per_atom": 0.67, "mean_states_per_eV_per_atom_in_ranges_from_the_fermi_level": {"−1.5 to 0 eV": 0.48, "−0.3 to 0 eV": 0.68, "0 to 0.3 eV": 0.76, "0 to 1.5 eV": 0.63}, "shares_at_the_fermi_level_percent": {"Ti 3d": 89, "N 2p": 6, "the rest": 5}, "states_at_the_fermi_level_per_eV_per_atom_of_its_element": {"Ti 3d": 0.99, "N 2p": 0.11}}, "structure": {"cell": {"a": 3.011, "c": 7.171}, "sites": [["Ti", "1a", 0, 0, 0], ["Ti", "2d", "1/3", "2/3", 0.326], ["N", "2d", "1/3", "2/3", 0.8268]], "relaxed_in": "r²SCAN", "starting_structure": "a calculated one from the Alexandria database"}, "ground_state": {"method": "r²SCAN", "program": "our DFT code", "energy_above_hull_meV_per_atom": 86, "magnetic_order": "ferromagnetic", "kind_of_order_is_decided_in_this_method": false}, "notes_on_the_results": {"notes": ["Within 1.5 eV of the Fermi level the density of states, per eV and atom and averaged over about 0.1 eV, is highest (0.96) at the upper end of that range. Within 1.5 eV of the Fermi level it is lowest (0.32) at −0.95 eV.", "The remaining notes are on the crystal's structure and ground state.", "Another structure of this formula, one built by analogy with a form of Hf₃N₂, in space group R-3m, lies 76 meV per atom below the crystal.", "The magnetic order is undecided, since a rougher run with opposed spins, which are slight within the atomic spheres, ended near or below parallel spins and wasn't followed up. DFT often gives a metal weak moments that the real one lacks, so this one's may not be real."]}, "run_times": {"this_property": ["Our DFT code, r²SCAN single point with density of states (5 atoms, 980 k-points, 5,625-point k-mesh for the density of states, spin-polarised): 13 s on 16 vCPUs (AMD EPYC)."]}}